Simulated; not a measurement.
{"formula": "Ag2CdSnSe3S", "space_group": "Cm", "property": "effective masses", "method": {"name": "r²SCAN+rVV10 without spin–orbit coupling or phonons, as the bare bands' conductivity masses, averaged over each edge's carriers at 300 K", "program": "The DFT code and BoltzTraP2 26.3.1"}, "notes": ["A carrier's mass is the harmonic mean over directions.", "The distance to the next band is the least at one k-point, among the states within 0.1 eV of the edge.", "A density-of-states mass gives the effective density of states at 300 K, and can lie under the conductivity mass where a band isn't parabolic.", "Spin–orbit coupling on its heavy atoms can change the masses markedly.", "The remaining notes are on the crystal's structure and ground state.", "The ground state's two gaps alone don't show whether spin–orbit coupling has inverted the bands.", "r²SCAN+rVV10 puts Cu's and Ag's filled d levels too high, so such a compound's gap is typically 0.6 to 1.1 eV too narrow, and can close."], "caution": "Some of these results are doubtful; see the notes after them.", "values": {"electron_mass_mₑ": 0.077, "electron_masses_by_direction_mₑ": {"at 5° from a": 0.066, "along b": 0.073, "at 5° from the normal to the ab plane": 0.099}, "electron_density_of_states_mass_mₑ": 0.067, "effective_density_of_conduction_states_at_300_K_per_cm3": 4.4e+17, "conduction_bottom_at": "Γ", "distance_to_the_next_conduction_band_eV": 2.2, "hole_mass_mₑ": 0.57, "hole_masses_by_direction_mₑ": {"at 4° from a": 0.27, "at 4° from the normal to the ab plane": 0.86, "along b": 2.1}, "hole_density_of_states_mass_mₑ": 1.0, "effective_density_of_valence_states_at_300_K_per_cm3": 2.6e+19, "valence_top_at": "Γ", "distance_to_the_next_valence_band_eV": 0.0}, "structure": {"cell": {"a": 8.291, "b": 8.4, "c": 7.368, "beta": 123.91}, "sites": [["Ag", "4b", 0, 0.2329, 0], ["Cd", "2a", 0.497, 0, 0.4807], ["Sn", "2a", 1.0028, 0, 0.487], ["Se", "2a", 0.6323, 0, 0.2278], ["Se", "4b", 0.1203, 0.2435, 0.7353], ["S", "2a", 0.1244, 0, 0.2531]], "relaxed_in": "r²SCAN+rVV10", "starting_structure": "a calculated one from the Open Quantum Materials Database"}, "ground_state": {"method": "r²SCAN+rVV10", "program": "dft", "energy_above_hull_meV_per_atom": 18, "magnetic_order": "none"}, "notes_on_the_results": {"notes": ["The gap of these bands, 0.24 eV, is well under HSE06's with spin–orbit coupling, 0.78, so a light band's mass is probably too light."], "on_the_method": {"known_error": "These bands' gap is far from HSE06's, which our tests don't cover, and a light band's mass can then be off by a factor of two or more."}}, "run_times": {"this_property": ["r²SCAN+rVV10 single point with band energies, 5 runs (8 atoms, 120 k-points): from 18 s (bands at 72 k-points) to 51 s (bands at 320 k-points) on 16 vCPUs, summing to 2.8 min.", "r²SCAN+rVV10 single point with band energies, 2 runs (8 atoms, 120 k-points): 23 s (bands at 1 k-point) and 27 s (bands at 21 k-points) on 4 vCPUs (AMD EPYC).", "BoltzTraP2, band interpolation and Boltzmann transport (8 atoms, 4 bands, 610 irreducible k-points): 26 s on 4 vCPUs (Intel Xeon).", "Together these used 50 vCPU-minutes."]}}